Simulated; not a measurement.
{"fragment": "SiH3SiH2SiH2", "formula": "Si3H7", "covered_by": "N(CH3)2*, 5 in the cell, or 4.0 a nm²", "face": "tetragonal WSi₂(112)", "about": "Part of a network of reactions for the thermal atomic layer deposition of WSi2 on itself. The slab was cut from the crystal at rev-vdW-DF2's lattice (a = 3.226, c = 7.858 Å), and is 8.4 Å thick, with its lowest 57% of atoms held and Si outermost. In rev-vdW-DF2 it had the lowest surface energy of 19 endings of 9 low-index faces that aren't polar, each in its smallest cell, at chemical potentials midway between those of the film's equilibria with its two neighbouring solids. In rev-vdW-DF2's tests of this slab with Cl, CO and an adatom, a finer k-mesh than the energies' moved an energy of adsorption by up to 0.005 eV (0.3%), a wider cell (where the site was the same) by 0.04 eV (2.4%), and more held layers by 0.09 eV (5.5%), where the percentages are of those energies' mean size. Its outer atoms shift off their symmetric places, in patterns that lie within 0.02 eV a cell of one another. The film is taken to be this form of the crystal, though it may grow in another, or be amorphous.", "method": "Plane-wave PAW DFT in our DFT code. rev-vdW-DF2 made the structures and vibrations, from starts that learned potentials proposed, and r²SCAN+rVV10, optB88-vdW and RPBE are single points on those structures. optB88-vdW is close kin to rev-vdW-DF2, so their agreement shows little. RPBE has no dispersion, so it binds large fragments too weakly, to the slab and to each other. A star marks what is adsorbed. Energies are electronic, with no zero-point energy unless they say so. PET-MAD ran with D3 dispersion. The slab is W24Si60, with its lowest 48 atoms held, in a cell of 1.24 nm² by 30 Å, with a dipole correction. Its k-mesh is 2×2 shifted for structures and 3×3 for energies, which are extrapolated from a Gaussian smearing of 0.2 eV. Each energy had a search for lower electronic states. rev-vdW-DF2's also tested for a magnet, and the other methods have spin only where it found one. In a bond or a structure the slab's atoms are marked (s) and the layer's (l), and z is from the slab's highest atom under the layer alone. Atoms count as bonded within 1.22 times the sum of their covalent radii plus 0.1 Å, and hollows of different stacking aren't told apart. Wavenumbers are with the slab held still, so by the reduced mass the stretch of a bond to one of its atoms is too low, by up to about half where that atom is much the lighter. The layer is held still too, so the stretch of a heavy atom's bond to one of its light atoms can be several times too low. The layer's copies are spectators, and whatever the equation names is added to them. Every structure has that same count, which stay whole on the slab but are arranged anew, and its energy is taken against the layer alone, as its own search arranged it, which needn't be the lowest way. What is added can squeeze the spectators into the rest of a small cell, which can cost more than on a wide face at this coverage. Only a metal atom that is added, bare or in a complex, may bond to spectators, and not if one of its ligands is their like. Any other bond to one counts as another species, and so as another step. Whether such a layer would form, or last at a process's temperature, isn't tested here.", "the_layer_alone_in_rev-vdW-DF2": {"copies_by_their_bonds": {"N to 1 Si": 5}}, "known_errors": ["Against 9 binding energies of H, O and small molecules on Ru, Rh and Ir, derived from measurements, the mean absolute error was 0.33 eV (29% of the mean size) in rev-vdW-DF2, 0.49 (43%) in r²SCAN+rVV10, 0.33 (29%) in optB88-vdW and 0.29 (25%) in RPBE. In rev-vdW-DF2, all of them were too strong. RPBE's error is mostly that of NH₃ and two alkanes, which it binds too weakly or not at all. In rev-vdW-DF2, 7 differences between them of over 0.2 eV (0.61 on average) were 25% off, and 100% had the right sign. So rev-vdW-DF2 missed our pass mark (0.2 eV and 25%, with differences under 50% off and 85% right in sign). Trends between faces are barely tested. No measured case had a halogen, a precursor or a large ligand, or was on Mo or a compound.", "That check is of clean faces. Among spectators only two values were checked, water's binding among O on Ru and CO's barrier to burning among O on Rh (with 0.44 of a layer, against the measured 0.5), and the mean absolute error was 0.18 eV (20% of the mean size) in rev-vdW-DF2, 0.33 (37%) in r²SCAN+rVV10, 0.18 (21%) in optB88-vdW and 0.27 (30%) in RPBE. These are too few for a pass.", "A lower arrangement may exist. A fragment that is no step's reactant has seldom had such a start.", "Of 161 random states and tops on covered faces, a search twice as long from another seed found one lower by over 0.1 eV for 29 (18%), by 1.12 eV at most, and only a higher one for 25. It found one for 1 of the 2 that had none.", "In 14 random cases with no spin in the narrower cells, VASP's r²SCAN+rVV10 gave the saddles' heights over their two ends within 0.008 eV of this program's on average (1.0% of their mean size), and 0.04 eV at worst."], "search": "The learned potential PET-MAD relaxed 68 starts, and then 32 changes to the lowest. Some were set aside, as it broke up (2 starts); one of the slab's atoms left its site (2 starts); it bonded to a spectator (2 starts). Another learned potential relaxed the lowest again. DFT relaxed 5 of the proposed structures.", "reaction": "3 SiH4(g) → SiH3SiH2SiH2* + 2.5 H2(g)", "its_energy_eV": {"covered": {"rev-vdW-DF2": -0.42, "r²SCAN+rVV10": -0.47, "optB88-vdW": -0.51, "RPBE": 0.85, "range": "1.36 eV, 242% of their mean size (0.09 eV without RPBE)", "signs": "differ, but only by RPBE's"}, "clean": {"rev-vdW-DF2": -1.07, "r²SCAN+rVV10": -1.11, "optB88-vdW": -1.1, "RPBE": -0.23}}, "rise_from_the_clean_face_eV": {"rev-vdW-DF2": 0.65, "r²SCAN+rVV10": 0.63, "optB88-vdW": 0.59, "RPBE": 1.08, "range": "0.49 eV, 66% of their mean size (0.06 eV without RPBE)", "signs": "agree"}, "in_rev-vdW-DF2": {"bonded": "Si to 1 Si", "bonded_on_the_clean_face": "Si to 1 Si", "bonds_to_the_slab_Å": {"Si1–Si(s)": [2.37]}, "own_bonds_Å": {"Si1–H2": 1.5, "Si1–H3": 1.49, "Si1–Si4": 2.36, "Si4–H5": 1.5, "Si4–H6": 1.5, "Si4–Si7": 2.35, "Si7–H8": 1.5, "Si7–H9": 1.5, "Si7–H10": 1.5}, "bader_charge_e": -0.09, "bader_charges_e": {"Si1": 1.28, "Si4": 1.25, "Si7": 1.89}, "work_function_eV": {"the_layer_alone": 3.69, "with_it": 4.01}, "wavenumbers_cm-1": "38 44 84 92 105 119 184 267 361 395 431 461 481 528 608 624 689 716 853 898 917 920 936 2115 2120 2126 2135 2142 2144 2172", "to_the_nearest_spectators_Å": ["H3–H(l) 2.13", "Si1–H(l) 2.82", "Si1–H(l) 2.89"], "structure_Å": "Si1 0.00 0.00 2.20; H2 -0.29 -1.46 2.41; H3 1.49 0.11 2.26; Si4 -0.75 1.03 4.19; H5 -0.84 2.52 4.10; H6 -2.09 0.52 4.60; Si7 0.83 0.43 5.82; H8 0.95 -1.06 5.87; H9 0.49 0.91 7.19; H10 2.17 0.97 5.45; Si(s) -0.51 0.59 -0.04; H(l) 2.84 -1.17 3.30; H(l) -2.68 -0.81 1.88; H(l) 0.99 2.71 2.37"}, "run_times": ["a search for a fragment's layers with the learned potential PET-MAD (165 atoms): 5,395 s on 16 vCPUs (AMD EPYC).", "anneals by molecular dynamics, and relaxations with a learned potential, and not DFT (129 atoms): 86 s on one shared H100.", "relaxations with a learned potential, and not DFT, 2 runs (129 to 139 atoms): 1 s each on one shared H100.", "rev-vdW-DF2 relaxation of a slab in our DFT code, 10 runs (129 to 139 atoms): 134 to 534 s each on 16 vCPUs (AMD EPYC, Intel Xeon).", "rev-vdW-DF2 single point on a slab in our DFT code, with a search for lower electronic states, 4 runs (129 to 139 atoms): 27 to 744 s each on 16 vCPUs (AMD EPYC, Intel Xeon).", "a search for a fragment's poses with the learned potential PET-MAD (94 atoms): 412 s on 16 vCPUs (AMD EPYC).", "a search for a fragment's poses among spectators with the learned potential PET-MAD (139 atoms): 788 s on 16 vCPUs (AMD EPYC).", "r²SCAN+rVV10 single point on a slab in our DFT code, with a search for lower electronic states, 2 runs (129 to 139 atoms): 130 to 404 s each on 16 vCPUs (AMD EPYC, Intel Xeon).", "optB88-vdW single point on a slab in our DFT code, with a search for lower electronic states, 2 runs (129 to 139 atoms): 56 to 58 s each on 16 vCPUs (AMD EPYC).", "RPBE single point on a slab in our DFT code, with a search for lower electronic states, 2 runs (129 to 139 atoms): 49 to 61 s each on 16 vCPUs (AMD EPYC, Intel Xeon).", "rev-vdW-DF2 force constants of an adsorbate by finite differences in our DFT code, 2 runs (139 atoms): 631 to 984 s each on 16 vCPUs (AMD EPYC, Intel Xeon)."]}